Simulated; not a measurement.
{"formula": "Y4AgAl12", "space_group": "Im-3m", "property": "relaxed structure and formation energy", "method": {"name": "r²SCAN", "program": "dft", "known_error": "On alloys and other crystals with few anions or none in our tests, it missed measured formation enthalpies by 0.05 eV per atom and volumes by 1.5% on average. Its competing phases and elements may have used one too. Put on one zero, their energies agreed within 0.13 meV per atom in nine of ten, but about one magnetic run in fifty ended in another state."}, "notes": ["A learned potential took the relaxation's first steps, and DFT finished it. No distortion of lower symmetry was looked for, except any that an order of spins or orbitals brings, so the crystal may be unstable against one.", "The hull is built from a list of measured and predicted phases of these elements, in the same method. Most of those were relaxed by a learned potential and then loosely by DFT, which in a few left the potential's cell as it was.", "In our tests the cohesive energies of 22 transition metals missed by 0.4 eV per atom on average, and a compound carries its elements' errors in proportion.", "The states at the Fermi level are averaged over about 0.1 eV.", "A label such as Al1 counts that element's sites, in the structure's order.", "The formation energy is relative to hcp Y (ferromagnetic in r²SCAN, unlike the real metal; the moments lower it by about 40 meV per atom), fcc Ag and fcc Al.", "Our list of phases has no other structure of this formula, so none was compared."], "values": {"formation_energy_eV_per_atom": -0.438, "energy_above_hull_meV_per_atom": 14, "cohesive_energy_eV_per_atom": 4.11, "band_gap_eV": 0.0, "states_at_fermi_level_per_eV_per_atom": 0.33, "unenhanced_sommerfeld_coefficient_mJ_per_K2_per_mol_of_atoms": 0.77, "density_g_per_cm3": 4.0, "volume_Å3_per_atom": 19.21, "magnetic_order": "none", "dimensions_of_bonding": 3, "is_polar": false, "nearest_neighbours_Å": {"Ag–Al": 2.62, "Al–Al": 2.76, "Y–Al": 3.07}, "neighbours": {"Y": "12 Al (6 at 3.07 and 6 at 3.10 Å) [distorted cuboctahedron]", "Ag": "6 Al at 2.62 Å [octahedron]", "Al1": "8 Al (4 at 2.76 and 4 at 3.07 Å) and 4 Y at 3.07 Å [cuboctahedron]", "Al2": "1 Ag at 2.62 Å, 4 Al at 2.76 Å and 4 Y at 3.10 Å"}, "shortest_distances_of_other_pairs_Å": {"Y–Ag": 3.76}, "lowest_mixture_of_other_formulas": [{"formula": "YAl3", "space_group": "P6_3/mmc", "share_of_atoms": 0.588, "formation_energy_eV_per_atom": -0.468, "structure_is_from": "the Materials Project"}, {"formula": "Y3Ag2Al7", "space_group": "R-3m", "share_of_atoms": 0.353, "formation_energy_eV_per_atom": -0.5, "structure_is_by_analogy": true}, {"formula": "Al", "share_of_atoms": 0.059}], "energy_above_that_mixture_meV_per_atom": 14}, "structure": {"cell": {"a": 8.676}, "sites": [["Y", "8c", 0.25, 0.25, 0.25], ["Ag", "2a", 0, 0, 0], ["Al", "12d", 0.25, 0, 0.5], ["Al", "12e", 0.3024, 0, 0]], "relaxed_in": "r²SCAN", "before_relaxation": {"source": "a calculated one from the Alexandria database", "space_group": "Im-3m", "cell": {"a": 8.712}, "sites": [["Y", "8c", 0.25, 0.25, 0.25], ["Ag", "2a", 0, 0, 0], ["Al", "12d", 0.25, 0, 0.5], ["Al", "12e", 0.302, 0, 0]]}}, "notes_on_the_results": {"notes": ["The relaxed crystal is itself among the listed phases, one from Alexandria.", "No moments survive from a start with parallel spins."]}, "run_times": {"relaxation_and_ground_state": ["The learned potential PET-MAD, first guess at the structure, which DFT may not use (17 atoms): 9 s on 4 vCPUs (Intel Xeon).", "r²SCAN single point, 4 runs (17 atoms): from 7 s (5×5×5 k-mesh, light settings) to 13 s (7×7×7 k-mesh) on 4 vCPUs (AMD EPYC), summing to 40 s.", "r²SCAN relaxation (17 atoms, 5×5×5 k-mesh, 5 steps): 12 s on 16 vCPUs (AMD EPYC).", "r²SCAN single point with band energies (17 atoms, 6×6×6 k-mesh, bands at 47 k-points): 7 s on 16 vCPUs (AMD EPYC).", "Together these used 8.3 vCPU-minutes."]}}